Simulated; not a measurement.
{"title": "H₂O(g) + CH₃* → OH* + CH₄(g), at a surface In atom on InN(11-20)", "sort": "exchange with a surface group", "process": "epitaxy on InN from the vapour, or its doping, pretreatment or contamination", "equation": "H₂O(g) + CH₃* → OH* + CH₄(g)", "surface": "InN(11-20): the unreconstructed a-plane. It is clean but for the reacting site. The site is two bonded surface atoms (In and N), of which the first bears CH₃ and the second H. The step takes place at the first of those two atoms. In the equation, * marks a group on the surface.", "molecules": ["water"], "series": [{"series": "exchange with a surface group, as the crystal changes (reaction: H₂O(g) + CH₃* → OH* + CH₄(g); face: (11-20); cover of the other sites: none; other atom's group: H)", "what_changes": "the crystal", "here": "InN, at a surface In atom"}, {"series": "exchange with a surface group, as the reaction changes (crystal: InN; face: (11-20); cover of the other sites: none; other atom's group: H; at a surface In atom)", "what_changes": "the reaction", "here": "H₂O(g) + CH₃* → OH* + CH₄(g)"}, {"series": "exchange with a surface group, as the face changes (reaction: H₂O(g) + CH₃* → OH* + CH₄(g); crystal: InN; cover of the other sites: none; other atom's group: H; at a surface In atom)", "what_changes": "the face", "here": "(11-20)"}], "method": {"slab": "The slab has 5 atomic layers, and was built at the bulk's r²SCAN+rVV10 lattice constants. Its lowest layer is held, as is the underside's ending of H. The top's reconstruction and cover were chosen, and weren't tested against others. For this record DFT relaxed all but the 32 held atoms of the slab's 101 (In₄₀CH₂₀N₄₀), in a periodic cell of 12.25 by 11.41 Å at 90° (1.40 nm²) that is 25 Å high.", "dft": "Plane-wave PAW DFT in our DFT code, with a cutoff of 540 eV (around which the plane waves fade out), a 2×2 mesh of k-points shifted from Γ by 0.5 and 0.5 of a step, Gaussian smearing of 0.02 eV and a dipole correction. Each gas is one molecule in a box, at the same cutoff. Structures were converged on r²SCAN+rVV10's own forces, to 0.03 eV/Å unless a doubt says otherwise, by our optimiser, in which a learned potential only chooses the next point. Each energy is then a single point with a search for lower electronic states, magnetic ones included. The values in HSE06-D3(BJ), rev-vdW-DF2 and RPBE are such single points on r²SCAN+rVV10's structures, and not those methods' own minima or saddles. RPBE has no dispersion term, so can put a state that dispersion binds, as it does a large adsorbed molecule, far too high.", "search": "Paths were searched with the potential PET-MAD (PET-MAD-S 1.6, learned from r²SCAN without spin), with D3(BJ) added. From 1 choice of reacting atoms it relaxed 112 poses with the bonds half made, tried to climb from 16 of them to saddles, and drove the bonds from 10 other starts, and found 17 paths, repeats included. 3 of the lowest paths were then tried in DFT. The record gives one that runs downhill from the gas if there is one, and otherwise the lowest, preferring those without side reactions. Each saddle has a negative curvature in DFT, and was followed down on both sides. A lower path, or another reaction altogether, may exist. Any barrier between the gas and the path's start wasn't searched for in DFT.", "zero_point_terms": "They are harmonic, from the vibrations of 12 atoms at and around the reacting bonds, with all the others held. Each is for r²SCAN+rVV10's own states, and needn't suit a method whose value is between others.", "warnings": "The optimiser's points go through the program's interface for dynamics, which can warn of a trajectory's energy whenever the search jumps to an unrelated structure. A real change of electronic state at a given structure shows against its single point, and is then listed as a doubt."}, "known_errors": ["This sort of step hasn't been checked against measurements. Where 17 of our saddles' energies from the gas were set against experiments, mostly for small molecules on silicon and metals, r²SCAN+rVV10 was off by 0.38 eV on average (70% of their mean size), and too low in 16. On the same structures the error was 0.30 eV (55%) in rev-vdW-DF2, 0.28 eV (51%) in RPBE.", "In 94 random steps of this kind, a second search with two to four times the tries found a path more than 0.1 eV lower, or one with no barrier, in 6, where barriers averaged 1.0 eV. Six slower ones hadn't ended, and neither search can find a mechanism that wasn't among its routes.", "On our structures, mostly of non-metals, VASP's single points repeated 133 of r²SCAN+rVV10's barriers to 0.008 eV on average (1% of their mean size), and 159 reaction energies to 0.012 eV (1%). A finer k-mesh moved such values by under 0.01 eV on average (under 1%), and by 0.17 eV at most.", "Energies are electronic ones, extrapolated to no smearing, with no zero-point, thermal or entropy terms and no spin–orbit coupling. They hold for this slab and coverage, and the slab's size wasn't varied for this case."], "reacting_bonds": {"site_and_mechanism": "the molecule's H atom bonds to the surface group's C atom, and the rest of the molecule stays on the surface", "bonds_to_form": ["H103–C98"], "bonds_to_break": ["O102–H103", "In10–C98"], "pairs_that_the_search_drew_together": ["O102–In10"]}, "outcome": "One saddle was found on the path. After that the atoms had to be dragged into the product's bonding, and fell out of it when they were let go, so the path's end is no minimum.", "values": [{"quantity": "barrier", "definition": "The energy of the saddle less that of the path's start.", "eV": {"r²SCAN+rVV10": 1.22, "HSE06-D3(BJ)": 1.32, "rev-vdW-DF2": 1.2, "RPBE": 1.26}, "agreement": "The slab's 3 methods with dispersion span 0.12 eV, or 10% of r²SCAN+rVV10's value.", "zero_point_term_to_add_eV": {"r²SCAN+rVV10": -0.13}}, {"quantity": "saddle's energy from the gas", "definition": "The energy of the saddle less that of the reactants apart. It's negative where the saddle lies below the gas's level.", "eV": {"r²SCAN+rVV10": -0.22, "HSE06-D3(BJ)": -0.01, "rev-vdW-DF2": -0.04, "RPBE": 0.52}, "agreement": "The slab's 3 methods with dispersion agree on the sign, and span 0.21 eV, or 95% of r²SCAN+rVV10's value. RPBE, without dispersion, has the opposite sign to r²SCAN+rVV10.", "zero_point_term_to_add_eV": {"r²SCAN+rVV10": -0.03}}, {"quantity": "adsorption energy", "definition": "The energy of the path's start less that of the reactants apart. It's negative where the gas binds, before it reacts. Only places near the reacting sites were searched.", "eV": {"r²SCAN+rVV10": -1.44, "HSE06-D3(BJ)": -1.33, "rev-vdW-DF2": -1.24, "RPBE": -0.74}, "agreement": "The slab's 3 methods with dispersion agree on the sign, and span 0.20 eV, or 14% of r²SCAN+rVV10's value. RPBE, without dispersion, has the same sign as r²SCAN+rVV10.", "zero_point_term_to_add_eV": {"r²SCAN+rVV10": 0.1}}, {"quantity": "reaction energy", "definition": "The energy of the products apart less that of the reactants apart. It's negative where the step releases energy. The surface after was relaxed from this path's end, and may not be in its lowest form.", "eV": {"r²SCAN+rVV10": -0.25, "HSE06-D3(BJ)": -0.03, "rev-vdW-DF2": -0.2, "RPBE": -0.19}, "agreement": "The slab's 3 methods with dispersion agree on the sign, and span 0.22 eV, or 88% of r²SCAN+rVV10's value. RPBE, without dispersion, has the same sign as r²SCAN+rVV10.", "zero_point_term_to_add_eV": {"r²SCAN+rVV10": 0.03}}, {"quantity": "reaction energy to the lowest product found", "definition": "The same equation's energy, to the lowest product of a separate search over sites and conformers, which a learned potential proposed and DFT relaxed. No path to that product was calculated. This case's series take this value. In it In10 is bonded to N12, N24 and N7; In13 is bonded to O102, N15, N12 and N27; O102 is bonded to H104 and In13.", "eV": {"r²SCAN+rVV10": -0.8, "HSE06-D3(BJ)": -0.61, "rev-vdW-DF2": -0.73, "RPBE": -0.69}, "agreement": "The slab's 3 methods with dispersion agree on the sign, and span 0.19 eV, or 24% of r²SCAN+rVV10's value. RPBE, without dispersion, has the same sign as r²SCAN+rVV10."}], "rate_constants": {"about": "log₁₀ of rates in s⁻¹ over one saddle at one site, by harmonic transition-state theory. Each takes its method's energies, and r²SCAN+rVV10's quantum vibrations of the atoms that the zero-point terms cover, with those under 50 cm⁻¹ raised to that. The spread is that of the methods with dispersion. It isn't the whole error, since tunnelling, other paths, anharmonic motion and the other atoms' entropy are left out. None is given where a barrier is too low for the theory, or from a molecule that the method binds by under 3kT. They haven't been checked against measurements, and aren't rates of growth or etching.", "tables": [{"of": "From the gas over the saddle. It's for a free site and an ideal gas at 1 Torr, and holds while adsorbed molecules mostly desorb again. None is given where they would mostly fill the site.", "rates": [{"celsius": 400, "log10_per_second": {"r²SCAN+rVV10": 3.2, "HSE06-D3(BJ)": 1.7, "rev-vdW-DF2": 1.9, "RPBE": -2.3}, "spread_in_decades": 1.5}, {"celsius": 550, "log10_per_second": {"r²SCAN+rVV10": 2.9, "HSE06-D3(BJ)": 1.6, "rev-vdW-DF2": 1.8, "RPBE": -1.6}, "spread_in_decades": 1.3}, {"celsius": 700, "log10_per_second": {"r²SCAN+rVV10": 2.7, "HSE06-D3(BJ)": 1.6, "rev-vdW-DF2": 1.8, "RPBE": -1.1}, "spread_in_decades": 1.1}]}, {"of": "From the path's start over the saddle. The molecule can desorb instead, so this doesn't rank gases by how readily they react.", "rates": [{"celsius": 400, "log10_per_second": {"r²SCAN+rVV10": 3.9, "HSE06-D3(BJ)": 3.2, "rev-vdW-DF2": 4.1, "RPBE": 3.6}, "spread_in_decades": 0.9}, {"celsius": 550, "log10_per_second": {"r²SCAN+rVV10": 5.5, "HSE06-D3(BJ)": 4.9, "rev-vdW-DF2": 5.6, "RPBE": 5.2}, "spread_in_decades": 0.7}, {"celsius": 700, "log10_per_second": {"r²SCAN+rVV10": 6.5, "HSE06-D3(BJ)": 6.0, "rev-vdW-DF2": 6.6, "RPBE": 6.3}, "spread_in_decades": 0.6}]}]}, "notes": ["Where two minima follow each other on the path, the saddle between them wasn't located. They can differ in conformation or in bonding."], "states": {"about": "All of these are r²SCAN+rVV10's, unless a key names another method. An atom's number is its place in the cell, and a bonded neighbour is any atom within about 1.3 times the sum of the covalent radii, which at a saddle can be a mere contact. Energies count from the surface before the step, with any arriving gas far away. An imaginary wavenumber is from DFT's curvature along a direction that the optimiser's model gave, so its size is a lower limit. Stiff vibrations are the harmonic ones above 1300 cm⁻¹, of the atoms around the reacting bonds alone. A slab's gap and edges are those of the whole thin slab at its k-points, surface states and underside included, so they aren't the material's own. Those points omit Γ, so they can overstate even the slab's gap, and serve only to compare states. Where a molecule has no bound empty level, its LUMO is a state of its box. The dipole is the whole cell's, and is positive where its positive end is on top.", "in_order": [{"state": "the surface before the step", "is": "a minimum", "lengths_Å": {"In10–C98": 2.16}, "stiff_vibrations_per_cm": [1443, 1466, 3027, 3123, 3135, 3434], "bonded_neighbours_Å": {"In10": "N12 2.11, N24 2.22, N7 2.29, C98 2.16", "C98": "H99 1.09, H101 1.09, H100 1.09, In10 2.16"}, "bader_charges_e": {"In10": 1.46, "C98": -0.38}, "gap_eV": {"r²SCAN+rVV10": 1.26, "HSE06-D3(BJ)": 1.91}, "band_edges_from_the_vacuum_eV": {"r²SCAN+rVV10": {"highest_filled": -5.24, "lowest_empty": -3.98}, "HSE06-D3(BJ)": {"highest_filled": -5.62, "lowest_empty": -3.7}}, "dipole_e_Å": 0.45}, {"state": "the arriving gas", "is": "a molecule of H₂O", "lengths_Å": {"O102–H103": 0.96}, "stiff_vibrations_per_cm": [1642, 3812, 3915], "bonded_neighbours_Å": {"O102": "H103 0.96, H104 0.96", "H103": "O102 0.96"}, "bader_charges_e": {"O102": -1.14, "H103": 0.57}, "homo_lumo_gap_eV": {"r²SCAN+rVV10": 7.22, "HSE06-D3(BJ)": 7.97}}, {"state": "the path's start", "is": "a minimum", "energy_eV": -1.44, "lengths_Å": {"H103–C98": 2.88, "O102–H103": 0.99, "In10–C98": 2.17, "O102–In10": 3.43}, "bonded_neighbours_Å": {"In10": "N12 2.14, N24 2.20, N7 2.25, C98 2.17", "C98": "H101 1.09, H100 1.09, H99 1.09, In10 2.17", "O102": "H103 0.99, H104 1.00, In14 2.25", "H103": "O102 0.99"}, "bader_charges_e": {"In10": 1.46, "C98": -0.37, "O102": -1.24, "H103": 0.62, "sum over the atoms from the gas": 0.0}, "gap_eV": {"r²SCAN+rVV10": 1.5, "HSE06-D3(BJ)": 2.14}, "dipole_e_Å": 0.43, "other_bonds_since_the_reactants": "In14–O102 formed"}, {"state": "the saddle", "is": "a saddle", "energy_eV": -0.22, "lengths_Å": {"H103–C98": 1.34, "O102–H103": 1.35, "In10–C98": 2.37, "O102–In10": 3.23}, "angles_deg": {"O102–H103–C98": 164, "In10–C98–H103": 73}, "imaginary_wavenumber_per_cm": 1192, "bonded_neighbours_Å": {"In10": "N12 2.09, N24 2.14, N7 2.21, C98 2.37", "C98": "H100 1.09, H99 1.10, H101 1.10, H103 1.34, In10 2.37", "O102": "H104 0.98, In14 2.14", "H103": "C98 1.34"}, "bader_charges_e": {"In10": 1.56, "C98": -0.47, "O102": -1.23, "H103": 0.43}, "gap_eV": {"r²SCAN+rVV10": 1.31, "HSE06-D3(BJ)": 1.94}, "dipole_e_Å": 0.52, "other_bonds_since_the_reactants": "In14–O102 formed"}, {"state": "intermediate 1", "is": "a minimum", "energy_eV": -0.67, "lengths_Å": {"H103–C98": 1.1, "O102–H103": 2.23, "In10–C98": 2.73, "O102–In10": 3.63}, "other_bonds_since_the_reactants": "In14–O102 formed"}, {"state": "the path's end", "is": "no minimum, but the point to which the atoms were dragged", "energy_eV": -0.42, "lengths_Å": {"H103–C98": 1.09, "O102–H103": 2.75, "In10–C98": 3.98, "O102–In10": 3.48}, "other_bonds_since_the_reactants": "In14–O102 formed"}, {"state": "the surface after the step", "is": "a minimum", "lengths_Å": {"O102–In10": 3.5}, "stiff_vibrations_per_cm": [3439, 3689], "bonded_neighbours_Å": {"In10": "N12 2.04, N24 2.10, N7 2.17", "O102": "H104 0.97, In14 2.04"}, "bader_charges_e": {"In10": 1.48, "O102": -1.23}, "gap_eV": {"r²SCAN+rVV10": 1.14, "HSE06-D3(BJ)": 1.75}, "band_edges_from_the_vacuum_eV": {"r²SCAN+rVV10": {"highest_filled": -5.37, "lowest_empty": -4.24}, "HSE06-D3(BJ)": {"highest_filled": -5.72, "lowest_empty": -3.97}}, "dipole_e_Å": 0.3, "other_bonds_since_the_reactants": "In14–O102 formed"}, {"state": "the leaving gas", "is": "a molecule of CH₄", "lengths_Å": {"H103–C98": 1.09}, "bonded_neighbours_Å": {"C98": "H99 1.09, H101 1.09, H103 1.09, H100 1.09", "H103": "C98 1.09"}, "bader_charges_e": {"C98": 0.02, "H103": 0.0}, "homo_lumo_gap_eV": {"r²SCAN+rVV10": 9.73, "HSE06-D3(BJ)": 10.18}}]}, "structures": {"about": "Positions in Å of the reacting groups and the atoms that hold them, with the vacuum along +z. The slab is periodic in its plane, so two bonded atoms may be printed a cell apart. The minima and saddles are r²SCAN+rVV10's.", "the path's start": "N7 5.12 5.04 14.47; In10 7.26 5.72 14.70; N12 7.28 7.85 14.55; In14 11.30 8.70 14.44; N24 8.11 5.06 12.79; C98 8.02 4.91 16.56; H99 9.07 4.64 16.43; H100 7.94 5.65 17.36; H101 7.46 4.01 16.82; O102 9.92 7.57 15.82; H103 10.14 6.62 15.63; H104 8.97 7.72 15.54", "the saddle": "N7 5.23 5.06 14.50; In10 7.27 5.92 14.53; N12 7.15 8.00 14.52; In14 11.16 8.59 14.57; N24 8.14 5.06 12.78; C98 8.58 5.32 16.41; H99 9.63 5.09 16.63; H100 8.05 5.57 17.33; H101 8.22 4.34 16.05; O102 9.66 7.67 15.80; H103 9.09 6.45 15.92; H104 8.83 8.15 15.61", "the surface after the step": "N7 5.17 5.03 14.49; In10 7.13 5.95 14.36; N12 7.12 7.99 14.54; In14 11.16 8.61 14.63; N24 8.15 5.04 12.77; O102 9.83 7.63 15.83; H104 8.97 8.06 15.76"}, "notes_on_the_results": {"doubts": ["In its lowest product the fragment is on a neighbouring In atom, and the group's own site is bare, so the reaction energy includes any difference between those sites."]}, "run_times": ["relaxations with the learned potential PET-MAD and D3(BJ) (101 atoms): 31 s on 8 vCPUs (Intel Xeon).", "search for the step's paths with the learned potential PET-MAD and D3(BJ), 2 runs (104 atoms): 1,699 to 2,303 s each on 16 vCPUs (AMD EPYC).", "r²SCAN+rVV10 relaxation in our DFT code, with the learned potential PET-MAD choosing the steps, 8 runs (99 to 104 atoms): 62 to 341 s each on 16 vCPUs (AMD EPYC, Intel Xeon).", "r²SCAN+rVV10 single point in our DFT code, with a search for lower electronic states, 12 runs (99 to 104 atoms): 108 to 406 s each on 16 vCPUs (AMD EPYC, Intel Xeon).", "r²SCAN+rVV10 relaxation of a molecule in our DFT code, with the learned potential PET-MAD choosing the steps, 2 runs (3 to 5 atoms): 17 to 54 s each on 8 vCPUs (AMD EPYC, Intel Xeon).", "r²SCAN+rVV10 single point of a molecule in our DFT code, with a search for lower electronic states, 2 runs (3 to 5 atoms): 13 to 32 s each on 8 vCPUs (AMD EPYC, AMD EPYC 9755).", "r²SCAN+rVV10 search for saddles and their ends in our DFT code, with the learned potential PET-MAD choosing the steps (104 atoms): 1,914 s on 16 vCPUs (AMD EPYC).", "search for the lowest product with the learned potential PET-MAD and D3(BJ), 2 runs (104 atoms): 197 to 220 s each on 16 vCPUs (Intel Xeon).", "rev-vdW-DF2 single point in our DFT code, with a search for lower electronic states, 3 runs (99 to 101 atoms): 75 to 173 s each on 16 vCPUs (AMD EPYC, Intel Xeon).", "RPBE single point in our DFT code, with a search for lower electronic states, 3 runs (99 to 101 atoms): 79 to 177 s each on 16 vCPUs (AMD EPYC, Intel Xeon).", "HSE06-D3(BJ) single point in our DFT code, with a search for lower electronic states, 3 runs (99 to 101 atoms): 27 to 35 s each on one H100.", "ωB97M-V single point in our DFT code, with a search for lower electronic states, 2 runs (99 atoms): 67 to 76 s each on one H100.", "rev-vdW-DF2 single point of a molecule in our DFT code, with a search for lower electronic states, 2 runs (3 to 5 atoms): 9 to 14 s each on 8 vCPUs (AMD EPYC).", "RPBE single point of a molecule in our DFT code, with a search for lower electronic states, 2 runs (3 to 5 atoms): 5 to 10 s each on 8 vCPUs (AMD EPYC, AMD EPYC 9755).", "HSE06-D3(BJ) single point of a molecule in our DFT code, with a search for lower electronic states, 2 runs (3 to 5 atoms): 10 to 17 s each on 8 vCPUs (AMD EPYC, AMD EPYC 9755).", "rev-vdW-DF2 single points on 3 structures in our DFT code, with a search for lower electronic states (104 atoms): 341 s on 16 vCPUs (AMD EPYC).", "RPBE single points on 3 structures in our DFT code, with a search for lower electronic states (104 atoms): 289 s on 16 vCPUs (AMD EPYC).", "HSE06-D3(BJ) single points on 3 structures in our DFT code, with a search for lower electronic states (104 atoms): 2,008 s on 16 vCPUs (AMD EPYC).", "r²SCAN+rVV10 force constants by finite differences in our DFT code, 4 runs (99 to 104 atoms): 651 to 1,173 s each on 16 vCPUs (AMD EPYC).", "r²SCAN+rVV10 force constants by finite differences in our DFT code, 2 runs (3 to 5 atoms): 33 to 68 s each on 8 vCPUs (AMD EPYC)."]}